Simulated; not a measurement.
{"formula": "Ba2Ag2Au3", "space_group": "Cmcm", "property": "relaxed structure and formation energy", "method": {"name": "r²SCAN", "program": "our DFT code", "known_error": "On alloys and other crystals with few anions or none in our tests, it missed measured formation enthalpies by 0.05 eV per atom and volumes by 1.5% on average. Its competing phases and elements may have used any of our builds. Put on one zero, their energies agreed within 0.13 meV per atom in nine of ten, but about one magnetic run in fifty ended in another state."}, "notes": ["A learned potential took the relaxation's first steps, and DFT finished it. No distortion of lower symmetry was looked for, except any that an order of spins or orbitals brings, so the crystal may be unstable against one.", "The values with spin–orbit coupling rest on a further run, with no atom moved. All the others leave it out. In our tests on six compounds, our DFT code and VASP differed by 0.01 eV per atom on average in the coupling's effect on the formation energy.", "The hull is built from a list of measured and predicted phases of these elements, in the same method. Most of those were relaxed by a learned potential and then loosely by DFT, which in a few left the potential's cell as it was.", "In our tests the cohesive energies of 22 transition metals missed by 0.4 eV per atom on average, and a compound carries its elements' errors in proportion.", "The states at the Fermi level are averaged over about 0.1 eV.", "A label such as Ba1 counts that element's sites, in the structure's order.", "The formation energy is relative to bcc Ba, fcc Ag and fcc Au.", "Our list of phases has no other structure of this formula, so none was compared."], "structure": {"cell": {"a": 4.601, "b": 20.601, "c": 7.864}, "sites": [["Ba", "4c", 0, 0.0618, 0.25], ["Ba", "4c", 0, 0.8407, 0.25], ["Ag", "8f", 0, 0.309, 0.5615], ["Au", "4c", 0, 0.2244, 0.25], ["Au", "8f", 0, 0.4382, 0.0681]], "relaxed_in": "r²SCAN", "before_relaxation": {"source": "a calculated one from the Alexandria database", "space_group": "Cmcm", "cell": {"a": 4.652, "b": 20.796, "c": 7.975}, "sites": [["Ba", "4c", 0, 0.062, 0.25], ["Ba", "4c", 0, 0.8409, 0.25], ["Ag", "8f", 0, 0.3087, 0.5611], ["Au", "4c", 0, 0.2246, 0.25], ["Au", "8f", 0, 0.4383, 0.0685]]}}, "values": {"formation_energy_eV_per_atom": -0.572, "energy_above_hull_meV_per_atom": 30, "cohesive_energy_eV_per_atom": 3.44, "band_gap_eV": 0.0, "states_at_fermi_level_per_eV_per_atom": 0.26, "unenhanced_sommerfeld_coefficient_mJ_per_K2_per_mol_of_atoms": 0.62, "density_g_per_cm3": 9.63, "volume_Å3_per_atom": 26.62, "magnetic_order": "none", "formation_energy_with_spin_orbit_eV_per_atom": -0.562, "band_gap_with_spin_orbit_eV": 0.0, "states_at_fermi_level_with_spin_orbit_per_eV_per_atom": 0.27, "dimensions_of_bonding": 3, "is_polar": false, "nearest_neighbours_Å": {"Au–Au": 2.76, "Ag–Au": 2.82, "Ba–Au": 3.32}, "neighbours": {"Ba1": "9 Au (1 at 3.35, 4 at 3.40 and 4 at 3.72 Å) and 4 Ag at 3.82 Å", "Ba2": "6 Au (2 at 3.32 and 4 at 3.37 Å) and 6 Ag at 3.42 Å", "Ag": "4 Au (2 at 2.82, 1 at 2.85 and 1 at 3.01 Å), 3 Ag (1 at 2.97 and 2 at 3.48 Å) and 5 Ba (3 at 3.42 and 2 at 3.82 Å)", "Au1": "6 Ag (4 at 2.82 and 2 at 3.01 Å) and 3 Ba (2 at 3.32 and 1 at 3.35 Å)", "Au2": "2 Au at 2.76 and 2.86 Å, 1 Ag at 2.85 Å and 6 Ba (2 at 3.37, 2 at 3.40 and 2 at 3.72 Å)"}, "lowest_mixture_of_other_formulas": [{"formula": "Ba2AgAu3", "space_group": "Fmmm", "share_of_atoms": 0.857, "formation_energy_eV_per_atom": -0.703, "structure_is_from": "Alexandria"}, {"formula": "Ag", "share_of_atoms": 0.143}], "energy_above_that_mixture_meV_per_atom": 30}, "notes_on_the_results": {"notes": ["The relaxed crystal is itself among the listed phases, one from Alexandria.", "No lower state came from starting with parallel spins.", "Its electrons could fill whole bands, but these overlap the next by at least 1.70 eV."]}, "run_times": {"relaxation_and_ground_state": ["The learned potential PET-MAD, first guess at the structure, which DFT may not use (14 atoms): 17 s on 4 vCPUs (AMD EPYC).", "Our DFT code, r²SCAN single point, 2 runs (14 atoms): 21 s (135 k-points, light settings) and 25 s (36 k-points, spin-polarised) on 4 vCPUs (Intel Xeon).", "Our DFT code, r²SCAN single point, 3 runs (14 atoms): from 7 s (135 k-points, spin-polarised, light settings) to 20 s (240 k-points) on 16 vCPUs, summing to 37 s.", "Our DFT code, r²SCAN relaxation (14 atoms, 135 k-points, 5 steps): 10 s on 16 vCPUs (AMD EPYC).", "Our DFT code, r²SCAN single point with band energies (14 atoms, 120 k-points, bands at 152 k-points): 45 s on 16 vCPUs (Intel Xeon).", "Our DFT code, r²SCAN single point with density of states (14 atoms, 80 k-points, 640-point k-mesh for the density of states): 38 s on 16 vCPUs (Intel Xeon).", "Our DFT code, r²SCAN+SOC single point with density of states (14 atoms, 80 k-points, 640-point k-mesh for the density of states): 47 s on 16 vCPUs (AMD EPYC).", "Together these used 51 vCPU-minutes."]}}